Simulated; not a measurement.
{"formula": "YGa", "space_group": "Cmcm", "property": "relaxed structure and ground state", "method": {"name": "r²SCAN", "program": "ABINIT 10.8.3", "in_general": "The crystal is relaxed with density functional theory in ABINIT, a plane-wave PAW code, using r²SCAN, a meta-GGA functional, with spin. DFT starts from a learned potential's guess (PET-MAD or PET-OMat) where that lies near the starting structure, and from the starting structure too where the guess goes far. A few collinear magnetic orders are tried wherever a moment survives, and the relaxation keeps the starting symmetry unless such an order lowers it. All this is at 0 K, for perfectly ordered crystals, without zero-point energy, spin–orbit coupling, a Hubbard U or long-range dispersion forces. ABINIT's PAW files are the JTH set, which was made with PBE."}, "caution": "Some of these results are doubtful; see the notes after them.", "values": {"volume_Å3_per_atom": 23.89, "density_g_per_cm3": 5.51, "formation_energy_eV_per_atom": -0.766, "band_gap_eV": 0.0, "magnetic_order": "ferromagnetic", "net_spin_moment_μB_per_formula_unit": 0.25, "largest_atomic_spin_moment_μB": 0.1}, "structure": {"cell": {"a": 4.322, "b": 10.867, "c": 4.069}, "sites": [["Y", "4c", 0, 0.1393, 0.25], ["Ga", "4c", 0, 0.4259, 0.25]], "relaxed_in": "r²SCAN", "starting_structure": "a measured one from the Crystallography Open Database", "before_relaxation": {"space_group": "Cmcm", "cell": {"a": 4.302, "b": 10.86, "c": 4.073}, "sites": [["Y", "4c", 0, 0.138, 0.25], ["Ga", "4c", 0, 0.417, 0.25]]}}, "measured": ["Measured at an unlisted temperature: a = 4.302 Å, b = 10.860 Å and c = 4.073 Å (Schob and Parthé, Acta Crystallographica 19, 214, 1965; COD 2310244). The relaxed volume is 0.4% larger. In the measured cell, the relaxed fractional coordinates put every atom within 0.10 Å of its measured place."], "notes_on_the_results": {"notes": ["Relaxed YGa: space group Cmcm, 4 atoms in the primitive cell, 23.89 Å³ per atom, 5.51 g/cm³", "Neighbours: Y has 7 Ga (4 at 3.05, 1 at 3.12 and 2 at 3.17 Å) and 6 Y (2 at 3.65 and 4 at 3.82 Å). Ga has 2 Ga at 2.59 Å (103° apart) and 7 Y (4 at 3.05, 1 at 3.12 and 2 at 3.17 Å).", "Formation energy: −0.766 eV per atom, from hcp Y (space group P6_3/mmc, ferromagnetic in r²SCAN, unlike the real metal; the moments lower it by about 40 meV per atom) and α-Ga (space group Cmce).", "Magnetism: ferromagnetic, with a net moment of 0.25 μB per formula unit (μ₀M = 0.062 T). The moments within atomic spheres, whose radii are about 0.4 of each atom's shortest bond and so grow with it, are Y 0.10 μB. DFT often gives a metal weak moments that the real one lacks, so these may not be real.", "This is the lowest state found from two collinear starts. On the structure relaxed from parallel spins, rougher runs with fewer k-points give the states these energies in meV per Y: parallel, 0; no moments, +7.2. With each relaxed and with the full k-points, the best other state lies 10.9 meV per Y higher.", "Band gap (r²SCAN): none, so it is a metal. The density of states at the Fermi level, averaged over about 0.1 eV, is 0.54 per eV per atom. Its spin polarisation is 42%, in favour of the majority spin."]}, "run_times": {"this_calculation": ["ABINIT, r²SCAN single point, 3 runs (4 atoms, light settings): from 61 s (240 k-points) to 4.0 min (240 k-points, spin-polarised) on 16 vCPUs (AMD EPYC), summing to 7.3 min.", "The learned potential PET-OMat, finite-difference Hessian to precondition DFT's relaxation, 3 runs (4 atoms): 7 to 8 s each on 4 vCPUs (Intel Xeon), summing to 23 s.", "ABINIT, r²SCAN relaxation, 3 runs (4 atoms): from 15 min (200 k-points, spin-polarised, 3 steps) to 39 min (1,200 k-points, spin-polarised, 4 steps) on 16 vCPUs (AMD EPYC), summing to 70 min.", "ABINIT, r²SCAN single point with band energies (4 atoms, 1,200 k-points, bands at 209 k-points, spin-polarised): 9.9 min on 16 vCPUs (Intel Xeon).", "Together these used 23 vCPU-hours."]}}